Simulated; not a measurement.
{"formula": "Ni4Pt7", "space_group": "P-1", "property": "orbital make-up of the electronic states", "method": {"name": "r²SCAN, with Löwdin's projections of the states", "program": "our DFT code", "known_error": "In our tests on 61 crystals, our DFT code and VASP agreed within 0.05 eV on a centre and 1 point on a share nine times in ten, but another choice of orbitals often changes a share by 10 to 60% of itself, and typically moves a centre by 0.1 eV, or by 0.3 for an early metal's d and 0.7 for a metal's p."}, "notes": ["Our DFT code projects the states on free atoms' orbitals, made orthogonal by Löwdin's method, and our own script averages over energy, so counts and shares are approximate.", "A shell's centre is the mean energy of the middle 80% of its filled states, over all its element's atoms, and its marks are the means around their 10% and 90% points. Its count includes its share of the bonds, so a formally empty shell has one too.", "Energies are from the Fermi level, and states are counted down to −12 eV. A shell may have gaps between its marks, so its centre is a mean and needn't be a level. Weight in a distant band can pull a mark far out, and the centre too.", "Densities of states are of both spins, and are converged to about 5%, except beside narrow peaks and in dips. Those at the Fermi level are averaged over about 0.1 eV, so beside a steep edge they take in its tail.", "The rest of the states lies in shells that aren't named, such as most elements' outer s, or in no orbital, as between the atoms. Most metals' empty p shells aren't projected on, so their neighbours' counts and shares take in part of that weight.", "These states are calculated without spin–orbit coupling, which would split Pt 5d.", "The remaining notes are on the crystal's structure and ground state.", "r²SCAN can give a metal moments that are too large, or that the real one lacks, and can choose the wrong order."], "structure": {"cell": {"a": 4.627, "b": 4.706, "c": 7.163, "alpha": 95.98, "beta": 90.16, "gamma": 99.33}, "sites": [["Ni", "2i", 0.0936, 0.5437, 0.1839], ["Ni", "2i", 0.1842, 0.0929, 0.3641], ["Pt", "1a", 0, 0, 0], ["Pt", "2i", 0.2625, 0.6436, 0.5451], ["Pt", "2i", 0.3623, 0.1808, 0.7237], ["Pt", "2i", 0.4466, 0.7196, 0.9079]], "relaxed_in": "r²SCAN", "starting_structure": "a calculated one from the Alexandria database"}, "values": {"filled_shells": {"Ni 3d": {"electrons_per_atom": 8.7, "centre_eV": -2.22, "lower_mark_eV": -4.4, "upper_mark_eV": -0.7}, "Pt 5d": {"electrons_per_atom": 9.0, "centre_eV": -3.67, "lower_mark_eV": -6.2, "upper_mark_eV": -0.9}}, "states_at_the_fermi_level_per_eV_per_atom": 0.83, "mean_states_per_eV_per_atom_in_ranges_from_the_fermi_level": {"−1.5 to 0 eV": 1.4, "−0.3 to 0 eV": 0.87, "0 to 0.3 eV": 0.93, "0 to 1.5 eV": 0.62}, "shares_at_the_fermi_level_percent": {"Pt 5d": 52, "Ni 3d": 40, "the rest": 9}, "states_at_the_fermi_level_per_eV_per_atom_of_its_element": {"Ni 3d": 0.91, "Pt 5d": 0.68}}, "ground_state": {"method": "r²SCAN", "program": "our DFT code", "energy_above_hull_meV_per_atom": 41, "magnetic_order": "ferromagnetic"}, "repeats": [{"of": "the analysis of the shells", "report": ["Our own script projected VASP's r²SCAN states of our DFT code's structure on free atoms' orbitals, made orthogonal by Löwdin's method, so counts and shares are approximate.", "Filled states per atom, of the shells that this analysis covers, with their centre, and in brackets their mean energies around the 10% and the 90% mark: Ni 3d, 8.7 electrons at −2.24 eV (−4.38 to −0.74); Pt 5d, 9.0 electrons at −3.66 eV (−6.19 to −0.91).", "Energies are from the Fermi level, and states are counted down to −12 eV. A shell may have gaps between its marks, and a little weight in a distant band can pull either one far out."]}, {"of": "the analysis of the Fermi level", "report": ["Our own script projected VASP's r²SCAN states of our DFT code's structure on free atoms' orbitals, made orthogonal by Löwdin's method, so counts and shares are approximate.", "States at the Fermi level, per eV and per atom of each element: Ni 3d 0.876 and Pt 5d 0.670. So the states there are 39% Ni 3d, 52% Pt 5d and 9% in other orbitals.", "All the states, of both spins, per eV and atom: 0.819 at the Fermi level. Below it they average 0.846 over 0.3 eV and 1.387 over 1.5 eV, and above it 0.899 and 0.621.", "Within 1.5 eV of the Fermi level, and averaged over about 0.1 eV, that density is highest (1.92) at −1.35 eV. It is lowest (0.28) at +1.35 eV."]}], "notes_on_the_results": {"notes": ["Within 1.5 eV of the Fermi level the density of states, per eV and atom and averaged over about 0.1 eV, is highest (1.92) at −1.35 eV. Within 1.5 eV of the Fermi level it is lowest (0.28) at +1.35 eV."]}, "run_times": {"this_property": ["Our DFT code, r²SCAN single point with density of states (11 atoms, 320 k-points, 1,890-point k-mesh for the density of states, spin-polarised): 3.5 min on 16 vCPUs (AMD EPYC)."]}}